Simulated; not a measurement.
{"property": "capture of carriers at a defect's level", "host": "monoclinic HfO₂", "formula": "HfO2", "space_group": "P2_1/c", "defect": "Nb on a site of Hf next to an interstitial N", "symbol": "Nb_Hf–N_i", "level": "(+1/0)", "series": ["Capture at the levels of Nb_Hf–N_i in monoclinic HfO₂", "Capture at the (+1/0) level of Nb_Hf in monoclinic HfO₂, alone and with a neighbouring defect", "Capture at the (+1/0) level of N_i in monoclinic HfO₂, alone and with a neighbouring defect"], "method": "Every value is calculated by DFT, and not measured, in our plane-wave PAW DFT code. Each is under its method's name: the screened hybrid HSE06; DD-r²SCAN, which is r²SCAN with a share of 1/ε∞ = 0.22 of unscreened exact exchange; the middle-range hybrid HISS; or plain r²SCAN, whose gap is too narrow. The cell has 144 sites, on r²SCAN's lattice, with one mean-value k-point and smooth cutoffs centred on 510 eV (HSE06 and HISS) and 540 eV (DD-r²SCAN and r²SCAN). Each charge's start came from a search of many sites, shapes and spins in r²SCAN and HSE06, on an earlier build. HSE06 relaxed those starts. To find two states that a downhill path joins, one charge's structure is then given the other charge and relaxed. Each method relaxed both states at those spins, and followed each along the line through the minima, with closed shells kept unpolarised. Lower electronic states were searched for at both minima's structures, and not at the other points. The points take a looser SCF tolerance than the default, which moved a test's energy by under 0.2 meV. Where the carrier leaves its orbital on the defect, the difference of the two curves is extended as a straight line. Levels have Kumagai and Oba's correction (Phys. Rev. B 89, 195205), and count from that method's own band edges. The ions beyond the cell are added, as a second vibration that a point charge displaces, to the relaxation energies, Huang–Rhys factors, light, barriers and cross-sections. Cross-sections follow Alkauskas, Yan and Van de Walle (Phys. Rev. B 90, 075202), on each method's anharmonic curves. All take HSE06's electron–phonon coupling with the bands within 26 meV of the edge, uncorrected for the cell's charge, and a point charge's Sommerfeld factor at HSE06's harmonic mean mass. That analysis is by our own code. There is no spin–orbit coupling, dispersion term, vibrational entropy or narrowing of the gap by vibrations.", "lab_check": {"result": "This kind missed most of the marks that were set before it was compared with measurements. Only its levels passed. The figures are HSE06's, mostly for Si, Ge and GaN, and no gate oxide or silicon nitride was checked.", "levels": "Passed in HSE06 and DD-r²SCAN, and missed in the other two. 55 of 57 were found, and missed by 0.13 eV on average (10% of the gap), and by up to 0.67. DD-r²SCAN's missed by 0.13, HISS's by 0.18 and r²SCAN's by 0.28. Differences within a host missed by 0.14 eV, which is 90% of their mean size, though those over 0.2 eV had the right sign in 93% of pairs. The only three in oxides (Ga₂O₃ and ZnO) were all about 0.4 eV too shallow (34 to 71% of their depth). HSE06's gaps of GaN and AlN are 8% too narrow, and the other hybrids' 5 to 16% too wide. Oxides' gaps may be further off.", "relaxation_energies": "Missed. 20 were too large by 0.17 eV on average (53% of the measured mean), as an offset and not a factor, and the other hybrids' were larger still. In GaN about 0.07 eV of that comes from how the measured ones are defined. Changes within a host were good to 28%, and those over 0.1 eV had the right sign in 96% of pairs. Ten phonon energies were 37% too low, largely as they leave out the ions beyond the cell.", "light": "Missed. All 16 energies were too low, by 0.45 eV on average (17%; DD-r²SCAN's missed by 12% and HISS's by 11%) and by up to 1.3 in ZnO, though changes over 0.2 eV within a host all had the right sign. Ten widths in GaN were within 11% on average, but their order was unreliable.", "cross_sections": "Missed badly. 30 of 44 got a value. The 16 that release under three times their relaxation energy were off by a median factor of 10, and by up to 10⁵. The other 14 were off by a median factor of about 6,000, and by up to 10¹⁰ or more, nearly all too low, as were all 7 at attractive centres.", "barriers": "Missed. The cross-sections' own had a value for only 11, which missed by 0.02 eV on average, or as much as their size. Of the 16 classical barriers on the curves, 8 were under 0.1 eV, and the rest were 0.12 to 2.3 eV. So a high barrier or a small cross-section here doesn't show that the real capture is slow."}, "known_error": "A random sample, of 69 levels of 25 defects, was repeated in HSE06 in a cell about twice as large, at one k-point. In gaps over 2 eV the levels moved by 0.3% of the gap on average, the relaxation energies by 1.5% of their mean and the barriers by 5% of theirs. In narrower gaps those were 1.3%, 7% and 27%, the last mostly in a few cases. Cross-sections typically moved under twofold, but at worst by over 10⁵ (in Ge). By the later, fuller set of those repeats, about one in nine distances between the minima, and one in seven Huang–Rhys factors, moved by 10% or more. Searching 26 crossings in all coordinates changed their barriers by about 20% of their mean, and lowered 5 by over 0.1 eV. In a small cell, VASP's HSE06 repeated 172 sums of the two relaxation energies to 0.3% of their mean in the wider gaps, and to 0.5% in the narrower. In one more it ended in another electronic state, and was 55% higher. A barrier that rests on an extended curve is rough. Searching 61 defects again, with three times the random moves, found a lower state at 7 of their 183 stable charges (4%).", "definitions": "Q is the mass-weighted distance along the straight line from the higher charge's minimum (x = 0) to the lower's (x = 1). A charge's relaxation energy is its energy at the other's structure above its own minimum. Its phonon energy is from the cell's curvature along Q about that minimum, and its Huang–Rhys factor counts the phonons in its relaxation. A barrier on the curves is the least classical energy at which the two states meet, with the carrier at its band's edge. Tunnelling or a crossing off the line can make a real activation energy far lower, and a repulsive centre's field adds to it. Marcus's is (released − λ)²/4λ, for the mean relaxation energy λ, where the two are within twofold. A capture is inverted if it releases more than the final charge's relaxation energy. Light's energies are vertical ones, between the level and that band's edge. They're given where they lie in the gap and both charges keep the carrier on the defect, and don't show that it glows. A width is at half height, for a Gaussian. It takes one vibration along the line for all those in the cell, and so is narrower than they would give wherever soft and stiff ones both take part. A cross-section is for direct capture by many phonons alone, into one final structure, and is the coefficient over √(3kT/m), with the density-of-states mass. It leaves out capture through excited or hydrogen-like states, other vibrations, Auger capture and light, so a real one can be far larger. The carrier is taken to be in its band, though many oxides trap holes by themselves. A host's atom between the sites, with an empty site beside it, has sometimes just swung aside by about 1 Å, with its bonds whole. A small v is a vacancy.", "notes_with_values_in_HSE06_unless_they_name_another_method": ["In this host HSE06 traps a hole with no defect, about 0.11 eV from its band's edge. So a defect binds one only by as much as its level is deeper than that.", "Some of these results are doubtful; see the notes after them."], "band_gap_eV": {"HSE06": 5.72, "DD-r²SCAN": 6.58, "HISS": 6.58, "r²SCAN": 4.59}, "level_above_valence_band_eV": {"HSE06": 2.12, "DD-r²SCAN": 2.58, "HISS": 2.68, "r²SCAN": 1.39}, "distance_between_the_minima_u½Å": {"HSE06": 3.26, "DD-r²SCAN": 3.26, "HISS": 3.28, "r²SCAN": 3.14}, "longest_move_of_an_atom_Å": {"HSE06": 0.3, "DD-r²SCAN": 0.3, "HISS": 0.29, "r²SCAN": 0.31}, "part_of_each_relaxation_energy_from_ions_beyond_the_cell_eV": 0.28, "states": [{"charge": 1, "net_spin_μB": 1, "structure_in_HSE06": "One O lies between the sites, with 1 N at 1.32 Å, 1 Nb at 2.02 Å, 6 O at 2.36 to 2.82 Å and 3 Hf at 2.52 to 2.89 Å. One Nb lies on a 7-fold site of Hf, with 7 O at 1.98 to 2.29 Å and 1 N at 2.08 Å. One N lies on a 3-fold site of O, with 1 O at 1.32 Å, 1 Nb at 2.08 Å and 2 Hf at 2.22 to 2.46 Å.", "relaxation_energy_eV": {"HSE06": 1.47, "DD-r²SCAN": 1.53, "HISS": 1.61, "r²SCAN": 1.25}, "phonon_energy_meV": {"HSE06": 30, "DD-r²SCAN": 31, "HISS": 31, "r²SCAN": 29}, "Huang_Rhys_factor": {"HSE06": 43.0, "DD-r²SCAN": 44.0, "HISS": 46.0, "r²SCAN": 37.0}}, {"charge": 0, "net_spin_μB": 0, "structure_in_HSE06": "One O lies between the sites, with 1 N at 1.44 Å, 1 Nb at 2.00 Å, 2 Hf at 2.17 to 2.69 Å and 5 O at 2.31 to 2.69 Å. One Nb lies on a 7-fold site of Hf, with 7 O at 1.97 to 2.31 Å and 1 N at 2.00 Å. One N lies on a 3-fold site of O, with 1 O at 1.44 Å, 1 Nb at 2.00 Å and 2 Hf at 2.18 to 2.23 Å.", "relaxation_energy_eV": {"HSE06": 1.58, "DD-r²SCAN": 1.62, "HISS": 1.68, "r²SCAN": 1.46}, "phonon_energy_meV": {"HSE06": 35, "DD-r²SCAN": 35, "HISS": 36, "r²SCAN": 35}, "Huang_Rhys_factor": {"HSE06": 40.0, "DD-r²SCAN": 41.0, "HISS": 42.0, "r²SCAN": 38.0}}], "electron_capture": {"reaction": "Nb_Hf–N_i(+1) + e⁻ → Nb_Hf–N_i(0)", "centre": "attractive", "energy_released_eV": {"HSE06": 3.6, "DD-r²SCAN": 4.0, "HISS": 3.9, "r²SCAN": 3.2}, "Marcus's_barrier_eV": {"HSE06": 0.71, "DD-r²SCAN": 0.93, "HISS": 0.77, "r²SCAN": 0.62}, "emitted_light_eV": {"HSE06": 2.02, "DD-r²SCAN": 2.38, "HISS": 2.22, "r²SCAN": 1.73}, "its_width_at_0_K_eV": {"HSE06": 0.58, "DD-r²SCAN": 0.59, "HISS": 0.6, "r²SCAN": 0.56}, "absorbed_light_that_frees_the_carrier_eV": {"HSE06": 5.07, "DD-r²SCAN": 5.53, "HISS": 5.51, "r²SCAN": 4.45}, "doubts_on_the_cross_section": "With the coupling at Nb_Hf–N_i(+1) instead, HSE06 gives 1.2e-24 cm². An attractive centre often captures much faster through its hydrogen-like states.", "direct_multiphonon_cross_section_at_300_K_cm²": {"HSE06": 1.1e-21, "DD-r²SCAN": 4.6e-24, "HISS": 1.1e-22, "r²SCAN": 6e-20}, "its_range_among_the_hybrids_in_decades": 2.4, "in_HSE06": {"coupling_eV_per_u½Å": 0.017, "coupling_taken_at": "Nb_Hf–N_i(0)", "Sommerfeld_factor_at_300_K": 10.0, "coefficient_at_300_K_cm³_per_s": 1e-14, "cross_section_cm²": {"150 K": 5.3e-23, "450 K": 2e-20}, "its_activation_energy_near_300_K_eV": 0.17}}, "hole_capture": {"reaction": "Nb_Hf–N_i(0) + h⁺ → Nb_Hf–N_i(+1)", "centre": "neutral", "energy_released_eV": {"HSE06": 2.12, "DD-r²SCAN": 2.58, "HISS": 2.68, "r²SCAN": 1.39}, "barrier_rests_on_an_extended_curve_in": "HSE06 and r²SCAN", "barrier_on_the_curves_eV": {"HSE06": 0.09, "r²SCAN": 0.01}, "Marcus's_barrier_eV": {"HSE06": 0.06, "DD-r²SCAN": 0.16, "HISS": 0.16, "r²SCAN": 0.0}, "emitted_light_eV": {"HSE06": 0.65, "DD-r²SCAN": 1.05, "HISS": 1.07, "r²SCAN": 0.13}, "its_width_at_0_K_eV": {"DD-r²SCAN": 0.57, "HISS": 0.6}, "absorbed_light_that_frees_the_carrier_eV": {"HSE06": 3.7, "DD-r²SCAN": 4.2, "HISS": 4.35, "r²SCAN": 2.85}, "direct_multiphonon_cross_section_at_300_K_cm²": {"HSE06": 6.5e-17, "DD-r²SCAN": 2.2e-18, "HISS": 2.9e-18, "r²SCAN": 6.1e-16}, "its_range_among_the_hybrids_in_decades": 1.5, "in_HSE06": {"coupling_eV_per_u½Å": 0.0042, "coupling_taken_at": "Nb_Hf–N_i(+1)", "Sommerfeld_factor_at_300_K": 1.0, "coefficient_at_300_K_cm³_per_s": 4.3e-10, "cross_section_cm²": {"150 K": 5.3e-17, "450 K": 8.3e-17}, "its_activation_energy_near_300_K_eV": 0.01}}, "agreement_between_methods": {"the_level_lies": {"in the gap's lower half": "HSE06, DD-r²SCAN, HISS and r²SCAN"}, "the_lower_barrier_on_the_curves_is": {"the hole's": "HSE06, DD-r²SCAN, HISS and r²SCAN"}, "the_electron's_capture_is": {"inverted": "HSE06, DD-r²SCAN, HISS and r²SCAN"}, "the_hole's_capture_is": {"inverted": "HSE06, DD-r²SCAN, HISS and r²SCAN"}, "range_of_λ_among_the_hybrids_as_percent_of_its_mean": 8}, "atoms_in_HSE06": {"orbital_that_takes_the_carrier": "By Löwdin's projections at x = 0.5 and one k-point, which can make like atoms differ, it has 43% on N1 (mostly p), 26% on O1 (mostly p) and 7% on Hf2 (mostly d), and 1% on the half of the atoms that is furthest from the defect.", "bonds_and_near_distances_that_change_most_Å_from_+1_to_0": ["Hf2–O1 2.517 → 2.173", "Hf2–N1 2.460 → 2.233", "O1–N1 1.316 → 1.441", "O1–Hf1 2.888 → 3.010", "Hf2–O11 2.053 → 2.174", "O4–Nb1 2.085 → 2.181"], "columns": "atom | place at x = 0, in Å from the defect's middle | move to x = 1, in Å | moments at x = 0 and 1, in μB | Bader charges likewise", "nearest_atoms": ["O1 | -0.56 -0.17 0.68 | 0.17 0.00 0.25 | 0.34 0.00 | -0.67 -0.83", "Nb1 | 0.89 -0.72 -0.61 | -0.06 0.07 0.05 | -0.01 0.00 | 2.86 2.84", "N1 | -0.32 0.89 -0.07 | 0.05 0.04 0.07 | 0.48 0.00 | -0.53 -0.89", "O2 | -0.71 -1.84 -0.97 | -0.04 0.08 0.06 | 0.01 0.00 | -1.28 -1.28", "O3 | 1.52 -2.07 0.80 | -0.01 0.00 0.02 | 0.00 0.00 | -1.36 -1.37", "O4 | 1.93 -2.13 -1.75 | -0.01 0.00 0.01 | 0.00 0.00 | -1.37 -1.39", "O5 | 2.37 0.46 -1.47 | 0.00 0.02 -0.01 | 0.00 0.00 | -1.36 -1.37", "O6 | 0.15 -0.03 -2.45 | 0.00 0.02 -0.01 | 0.03 0.00 | -1.31 -1.32", "Hf1 | -2.19 2.08 -0.13 | 0.05 -0.04 -0.01 | 0.02 0.00 | 2.73 2.73", "O7 | 1.91 0.43 1.08 | 0.14 0.00 -0.01 | 0.01 0.00 | -1.38 -1.38", "O8 | -0.84 0.23 2.99 | -0.11 0.10 0.14 | 0.03 0.00 | -1.33 -1.34", "Hf2 | 0.43 1.61 2.16 | -0.04 -0.08 -0.11 | 0.04 0.00 | 2.76 2.74", "O9 | -1.28 -2.50 1.77 | -0.02 -0.03 0.03 | 0.00 0.00 | -1.35 -1.35", "O10 | -1.30 2.64 1.73 | -0.01 0.03 -0.01 | 0.01 0.00 | -1.36 -1.36", "O11 | 1.06 3.03 3.50 | 0.00 -0.02 -0.01 | 0.00 0.00 | -1.40 -1.41"]}, "curves_in_HSE06": {"columns": "x | Q in u½Å | the cell's energy in eV above its own minimum, of Nb_Hf–N_i(+1) | of Nb_Hf–N_i(0). Brackets mark a point that the curve leaves out, as one charge's electrons are changing their state there or before it, and a dash one that wasn't obtained.", "points": ["-1.54 | -5.03 | 2.600 | (6.378)", "-1.13 | -3.68 | 1.399 | 4.813", "-0.74 | -2.40 | 0.596 | 3.421", "-0.35 | -1.14 | 0.136 | 2.212", "0.00 | 0.00 | 0.000 | 1.295", "0.25 | 0.81 | 0.071 | 0.763", "0.50 | 1.63 | 0.288 | 0.356", "0.75 | 2.44 | 0.657 | 0.093", "1.00 | 3.26 | 1.182 | 0.000", "1.31 | 4.27 | (2.019) | 0.161", "1.59 | 5.18 | (2.710) | 0.622", "1.87 | 6.09 | – | 1.422", "2.15 | 6.99 | – | 2.623"]}, "host_crystal": {"primitive_cell_Å": ["5.1136 0.0000 -0.0068", "0.0000 5.1816 0.0000", "-0.8647 0.0000 5.2237"], "supercell_matrix": [[-1, 2, -1], [1, 2, 1], [2, -1, -1]], "nearest_image_Å": 12.4, "means_over_directions_in_r²SCAN": {"optical_permittivity": 4.55, "static_permittivity": 17.6, "mean_longitudinal_optical_phonon_meV": 83}, "masses_of_one_band_and_valley_in_HSE06": {"electron": {"density_of_states": 1.6, "harmonic_mean": 1.3}, "hole": {"density_of_states": 3.1, "harmonic_mean": 2.7}}}, "notes_on_the_results": {"notes_with_values_in_HSE06_unless_they_name_another_method": ["Nb_Hf–N_i(+1) is never the lowest charge (a negative U), by at least 0.11 eV: +2 and 0 are equal at 2.23 eV from the valence band's edge."]}, "run_times": ["HSE06 relaxation and search for lower electronic states in our DFT code, 3 runs (145 atoms): 32 to 33 s each on one H100.", "HSE06 in our DFT code: both charges' relaxations, the points of both curves, and the searches for lower electronic states (145 atoms): 246 s on one H100.", "HSE06 relaxation of the perfect supercell, and band edges in the primitive cell, in our DFT code (144 atoms): 19 s on one H200.", "HSE06 electron–phonon couplings with the band edges in our DFT code (145 atoms): 174 s on one H100.", "DD-r²SCAN in our DFT code: both charges' relaxations, the points of both curves, and the searches for lower electronic states (145 atoms): 293 s on one H100.", "DD-r²SCAN relaxation of the perfect supercell, and band edges in the primitive cell, in our DFT code (144 atoms): 17 s on one H200.", "HISS in our DFT code: both charges' relaxations, the points of both curves, and the searches for lower electronic states (145 atoms): 306 s on one H100.", "HISS relaxation of the perfect supercell, and band edges in the primitive cell, in our DFT code (144 atoms): 49 s on one H200.", "r²SCAN in our DFT code: both charges' relaxations, the points of both curves, and the searches for lower electronic states (145 atoms): 1,066 s on 32 vCPUs (Intel Xeon 6975P-C).", "r²SCAN relaxation of the perfect supercell, and band edges in the primitive cell, in our DFT code (144 atoms): 20 s on 32 vCPUs (AMD EPYC)."]}